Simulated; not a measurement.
{"formula": "GeAs2O4", "space_group": "P2_1/c", "property": "point defect", "of": {"defect": "interstitial H"}, "method": {"name": "DD-RSH-CAM supercell at one k-point, with the atoms held where r²SCAN left them after a search in PBEsol, and corrected for its size", "program": "VASP 6.6.1, with our DFT code for the band gap and the permittivities, and pydefect 0.10.1 for the correction", "known_error": "Hydrogen's levels were 0.13 eV from measured ones on average in eight semiconductors, though in wide gaps it came out deep where a shallow state is also seen."}, "notes": ["Charges from +1 to −3 were calculated, in a supercell of 84 atoms whose images lie 10.5 Å apart. There, at one mean-value k-point, away from Γ, VASP relaxed 16 defect structures with PBEsol, and then, with r²SCAN, the best at each charge that the defect held. A relaxation stops, often at its first step in the second functional, once it is predicted to gain under 4 meV more in the first or 8 meV in the second, and that gain is counted. One that runs out of steps may have up to 50 meV left. The size correction (after Kumagai and Oba) uses a static permittivity of 7.8 to 16.6 by axis.", "The study in r²SCAN has these doubts. A charge more negative than −1 would be unusual for this defect, and isn't counted. Its last electrons may be trapped on the host's atoms beside it. Whether a charge more negative than −1 is stable isn't known, since that turns on an energy that this method can't give. The hybrid ran only on its structures, so a level beside a charge of −3 isn't settled here either.", "Only its likeliest places were calculated, so a lower one may have been missed. Only the nearest neighbours are listed, so longer bonds may be left out.", "In our tests on nine oxides of Zn, Cd or main-group metals, DD-RSH-CAM's gap was always wider than the measured one, by 0.7 eV on average. So this gap may be too wide, and levels may lie nearer one edge or both than is given.", "The remaining notes are on the crystal's structure and ground state.", "The gap in r²SCAN is typically 20 to 30% too narrow, by our tests."], "caution": "Some of these results are doubtful; see the notes after them.", "structure": {"cell": {"a": 6.948, "b": 11.802, "c": 5.835, "beta": 110.27}, "sites": [["Ge", "4e", 0.0034, 0.1766, 0.4376], ["As", "4e", 0.2713, 0.5867, 0.7144], ["As", "4e", 0.3775, 0.1403, -0.0005], ["O", "4e", 0.1661, 0.703, 0.5212], ["O", "4e", 0.1737, 0.2269, 0.8097], ["O", "4e", 0.2173, 0.0172, 0.972], ["O", "4e", 0.4613, 0.1056, 0.7471]], "relaxed_in": "r²SCAN", "starting_structure": "a guess, made by putting other elements into another crystal's structure, and relaxing or resizing it with learned potentials"}, "values": {"host_band_gap_eV": 5.0, "stable_charges": [1, -1], "further_charges_may_be_stable": true, "transition_levels": [{"charges": "+1/-1", "above_valence_band_eV": 2.64, "below_conduction_band_eV": 2.36}]}, "ground_state": {"method": "r²SCAN", "program": "our DFT code", "energy_above_hull_meV_per_atom": 147, "magnetic_order": "none"}, "notes_on_the_results": {"notes": ["VASP then ran DD-RSH-CAM on five of the defect's structures and on the perfect cell, with the atoms held. Those are the states that were stable in r²SCAN or might become so, and the hybrid hasn't tested any other charge. The valence-band top is the perfect cell's highest level, moved by r²SCAN's step from its k-point to the true top, and the gap of 5.0 eV is DD-RSH-CAM's by our DFT code. DD-RSH-CAM's share of exact exchange falls from 100% at short range to 25% at long range, which is the inverse of the crystal's electronic permittivity, and is half way between at 0.4 Å.", "As the Fermi level rises through the gap, the defect's charge seems to go from +1 to −1, then −3. (+1/−1) lies 2.64 eV above the valence-band top and 2.36 eV below the conduction-band bottom. It takes more than one electron at once (negative U), and there the charge 0 lies 0.76 eV higher. (−1/−3) isn't settled, and came out 3.43 eV above the valence-band top and 1.57 eV below the conduction-band bottom. It takes more than one electron at once (negative U), and there the charge −2 lies 1.25 eV higher.", "Counting from the valence-band top, the study from r²SCAN's energies, in HSE06's gap of 4.0 eV, has (+1/−1) at 1.85 eV; (−1/−3) at 2.70 eV. That puts (+1/−1) 2.14 eV and (−1/−3) 1.28 eV below HSE06's conduction-band bottom. Not all of that study's levels are settled.", "At a charge of +1, it has 1 O at 1.02 Å. At a charge of −1, it has 1 As at 1.53 Å. At a charge of −3, it has 1 As at 1.52 Å, and one As atom has moved 1.3 Å off its site.", "At a charge of −3, DD-RSH-CAM leaves a force of 1.6 eV/Å, net of any in the perfect cell, on an atom, so that state might gain up to some tenths of an eV by relaxing."]}, "run_times": {"this_property": ["Our DFT code, r²SCAN DFPT permittivity and Born charges with their ground state (28 atoms, 24 k-points, further k-points of its own for the field's response): 34 s on 16 vCPUs (Intel Xeon).", "Our DFT code, RPA@r²SCAN dielectric matrix at one q-point with its ground state (28 atoms, 3 k-points, 1,872 empty bands, 150 eV screening cutoff): 2.1 min on 16 vCPUs (Intel Xeon).", "Our DFT code, DD-RSH-CAM single point (28 atoms, 12 k-points): 2.3 min on 16 vCPUs (Intel Xeon).", "Our DFT code, DD-RSH-CAM's screened stand-in single point with band energies (28 atoms, 12 k-points, bands at 4 k-points): 3.7 min on 16 vCPUs (Intel Xeon).", "Our DFT code, r²SCAN single point (28 atoms, 24 k-points): 35 s on 4 vCPUs (Intel Xeon).", "Our DFT code, HSE06 single point with band energies (28 atoms, 12 k-points, bands at 4 k-points): 1.8 min on 16 vCPUs (AMD EPYC).", "Our DFT code, r²SCAN single point with band energies (28 atoms, 48 k-points, bands at 4 k-points): 14 s on 16 vCPUs (Intel Xeon).", "Our DFT code, r²SCAN DFPT Γ-point phonons, permittivity and Born charges with their ground state (28 atoms, 24 k-points, further k-points of its own for the field's response): 50 s on 16 vCPUs (AMD EPYC).", "pydefect, finite-size charge corrections, 22 runs: 2 to 4 s each on 4 vCPUs, summing to 58 s.", "Its runs, timed or not, include those on the perfect crystal, and the semilocal search for the defect's structures."]}}